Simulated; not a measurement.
{"formula": "RuS2", "space_group": "Pa-3", "property": "relaxed structure and ground state", "method": {"name": "r²SCAN+D3", "program": "dft", "in_general": "The crystal is relaxed with density functional theory in a plane-wave PAW code, using r²SCAN+D3, with spin. That is r²SCAN, a meta-GGA functional, with the D3(BJ) correction for dispersion forces. DFT starts from a learned potential's guess (PET-MAD or PET-OMat) where that lies near the starting structure, and from the starting structure too where the guess goes far. A few collinear magnetic orders are tried wherever a moment survives, and the relaxation keeps the starting symmetry unless such an order lowers it. All this is at 0 K, for perfectly ordered crystals, without zero-point energy, spin–orbit coupling or a Hubbard U. D3 adds an attraction between pairs of atoms, whose strength goes by their elements and their numbers of neighbours. It is used with Becke–Johnson damping and without its three-body term. D4 has one, but its pair terms differ too, since they depend on charges and have other fitted numbers. In the binding between layers, chains or molecules, that difference outweighed the triples in about half of 38 crystals that we compared. For some elements the pairs' strength can change abruptly with the number of neighbours, which put steps of up to 75 meV per atom in the energies of their measured crystals as we scaled the cells. Such steps turned up with Cr, Mn, Fe, Co, Ni, Ge, Mo, Tc, Ru, Pd, In, Sn, W, Re, Tl and Pb, though seldom with some of them."}, "notes": ["The dispersion term of r²SCAN+D3 can change abruptly with an atom's number of neighbours. As we scaled measured crystals' cells, this put steps of up to 7 meV per atom in the energies of some with Ru. We didn't check this crystal or its elements' references for such a step. One could make its cell and energy wrong."], "values": {"volume_Å3_per_atom": 14.69, "density_g_per_cm3": 6.22, "formation_energy_eV_per_atom": -0.75, "band_gap_eV": 0.88, "least_direct_gap_eV": 1.15, "magnetic_order": "none"}, "structure": {"cell": {"a": 5.608}, "sites": [["Ru", "4a", 0, 0, 0], ["S", "8c", 0.3879, 0.3879, 0.3879]], "relaxed_in": "r²SCAN+D3", "starting_structure": "a measured one from the Crystallography Open Database", "before_relaxation": {"space_group": "Pa-3", "cell": {"a": 5.611}, "sites": [["Ru", "4a", 0, 0, 0], ["S", "8c", 0.3883, 0.3883, 0.3883]]}}, "measured": ["Measured at an unlisted temperature: a = 5.611 Å (Lutz et al., Acta Crystallographica C, 1990; COD 9016356). The relaxed volume is 0.2% smaller. In the measured cell, the relaxed fractional coordinates put every atom within 0.01 Å of its measured place."], "notes_on_the_results": {"notes": ["Relaxed RuS₂: space group Pa-3, 12 atoms in the primitive cell, 14.69 Å³ per atom, 6.22 g/cm³", "Neighbours: Ru has 6 S at 2.35 Å [RuS₆ octahedron, angles 86 to 94°]. S has 1 S at 2.18 Å and 3 Ru at 2.35 Å. The shortest Ru–Ru distance is 3.97 Å.", "Formation energy: −0.750 eV per atom, from hcp Ru (space group P6_3/mmc) and orthorhombic S₈ (space group Fddd).", "Magnetism: no moments survive from a start with parallel spins.", "Band gap (r²SCAN+D3): 0.88 eV, indirect, from a point near k = (0.45, 0, 0) to Γ. The least direct gap is 1.15 eV, at Γ. Here k is in the reciprocal axes of the conventional cell."]}, "run_times": {"this_calculation": ["r²SCAN+D3 single point, 3 runs (12 atoms): from 4 s (256 k-points) to 19 s (54 k-points, spin-polarised) on 4 vCPUs, summing to 30 s.", "r²SCAN+D3 relaxation (12 atoms, 5×5×5 k-mesh, 5 steps): 13 s on 4 vCPUs (AMD EPYC).", "r²SCAN+D3 single point with band energies, 3 runs (12 atoms, 128 k-points): from 4 s (bands at 13 k-points) to 14 s (bands at 59 k-points) on 4 vCPUs, summing to 22 s.", "s-dftd3, D3 dispersion energies at several volumes (12 atoms): 1 s on 4 vCPUs (AMD EPYC).", "Together these used 4.4 vCPU-minutes."]}}